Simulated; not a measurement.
{"material": "amorphous SiO₂/largely crystalline HfO₂ with an oxide layer of 75% Dy and 25% Sn", "family": "dipole layers between amorphous silica and largely crystalline hafnia", "design": {"dopant": "Dy", "codopant": "Sn", "share": 25}, "added_cations_1e14_per_cm2": {"Dy": 5.44, "Sn": 1.81}, "method": "Learned potentials made this structure. NEP89 quenched the two films, and PET-MAD relaxed them, and then, with every mass set to 25 u, melted the middle of the stack at 5000 K, held it at 3200 K for 4.5 ps, cooled it to 1400 K in 9 ps and then to 100 K, and relaxed it. r²SCAN in our DFT code at 500 eV (PAW, Γ point, dipole correction) then relaxed it for up to 12 steps, towards 0.12 eV/Å. Atoms tagged 0 stayed where the potentials put them, and those tagged 2 moved as one body. The undoped stacks' and crystalline oxides' values were calculated beforehand in our DFT code, with the same PAW files. A threshold shift is the vacuum step of a blank, which is the same stack with a layer of HfO₂, less this stack's. The learned potential is poor for open 4f shells, so it melted Y in place of Dy, and only the DFT relaxation tells the two apart. There Dy is trivalent, with its 4f electrons held in the core, so their levels are left out of the gap.", "check_against_measurements": "This method missed its check: for six elements, differences between mean shifts were 0.32 V off, where 0.25 was allowed and predicting no change gives 0.44. That supports a large change's direction, and not its size. The other quantities are unchecked. Measured with Dy alone, in other stacks: about −0.25 V from a 1 nm cap, of which an unknown share reached the interface (Van Elshocht et al., Journal of Vacuum Science and Technology B 27, 209, 2009). No measured shift was compared for Sn.", "limits": "There is no silicon channel, gate metal or fixed charge, and the layer was put at the interface by hand. The potentials have no explicit long-range electrostatics. PET-MAD's energies favour large dipoles more than r²SCAN's do, so it probably exaggerates differences between layers. The slab's free faces can set its gap. The melt's height is fixed by an assumed volume for each oxide, which the added thickness mostly repeats.", "note": "This is one small glass. Its step scatters from glass to glass by 0.6 to 1.2 V, depending on the layer, so only the mean of many is a prediction. A state's shares are as our DFT code divides it among the atoms, and another division would give other shares.", "caution": "Some of these results are doubtful; see the notes after them.", "zero_of_the_shifts": "The blank only adds HfO₂ to HfO₂, which should shift nothing, yet its vacuum step lies 0.26 ± 0.05 V from that of the stack with no layer, for an unknown cause. So the zero of these shifts is unsure by about that much, and those from the blank were mostly more negative than the measured ones. This layer's mean shift is negative from the blank and positive from the stack with no layer, so the calculation doesn't show which way it moves a threshold.", "threshold_shift_of_all_cells_V": {"mean": -0.245, "standard_error": 0.073, "cells": 123, "mean_from_the_stack_with_no_layer": 0.01}, "r2SCAN": {"vacuum_step_hafnia_less_silica_eV": -1.887, "slab_gap_eV": 3.689, "highest_filled_state_shares": {"Si": 0.01, "O": 0.95, "Hf": 0.03, "Sn": 0.0, "Dy": 0.01}, "lowest_empty_state_shares": {"Si": 0.06, "O": 0.58, "Hf": 0.03, "Sn": 0.31, "Dy": 0.02}, "threshold_shift_V": 0.109, "largest_force_left_eV_per_angstrom": 0.372, "dopants": {"Dy": {"effective_coordination_number": 5.6, "oxygen_bond_angstrom": 2.285, "share_of_its_oxygens_on_Si": 0.36, "share_of_its_oxygens_on_Hf": 0.68}, "Sn": {"effective_coordination_number": 4.59, "oxygen_bond_angstrom": 2.01, "share_of_its_oxygens_on_Si": 0.7, "share_of_its_oxygens_on_Hf": 0.4}}, "Si_O_Si_bridges": 40, "oxygens_on_one_Si": 16, "O_O_bonds": 0}, "structure_from_the_learned_potentials": {"cell_angstrom": [10.5, 10.5, 29.0], "elements": "Si O O Si O O O O O O O O O O Si O O O O Si O Si O Si O O O Si O O Si O Si Si O O O O O Si O O Si Si Si Si Si O O O O O O Si Si O O O Si Si Si Si O O O O O O Si Si O O O O O Hf O O Hf Hf O O O Hf Hf O Hf O Hf O O Hf O O O O O O O O O O Hf Hf O Hf O Hf Hf Hf O O Hf O O O O O O O O Hf O O O O O O Hf O O Hf O Hf Hf O Hf O Hf Hf Hf O O O O Sn O Dy O O O Dy O Sn O O Dy O O Dy O Dy O O Dy", "tags": "011000001100101101111111010100100110011011101011111001101100001100000110122221121212221222111222221221211121111121112211121121211222111122212122111111111111111111111", "positions_angstrom": [[5.218, 5.362, 8.007], [2.385, 9.343, 11.908], [8.338, 3.675, 9.165], [4.324, 3.213, 6.118], [1.137, 1.319, 5.934], [6.629, 0.207, 6.136], [0.399, 10.289, 8.088], [4.559, 6.758, 7.448], [8.88, 6.009, 10.058], [1.596, 1.555, 18.288], [2.836, 3.386, 5.476], [2.194, 7.564, 6.664], [0.996, 8.281, 9.961], [7.838, 1.337, 8.254], [1.251, 2.925, 9.373], [3.49, 7.119, 10.916], [4.456, 1.588, 6.247], [9.009, 9.134, 9.725], [5.955, 6.698, 11.792], [9.936, 1.421, 11.214], [5.297, 5.576, 9.598], [4.708, 9.57, 9.382], [4.762, 10.31, 10.826], [5.909, 2.923, 11.602], [0.028, 6.51, 5.515], [9.903, 10.363, 11.805], [10.154, 7.907, 7.669], [1.985, 7.923, 11.244], [5.563, 3.87, 5.242], [4.366, 4.037, 7.54], [1.947, 4.661, 16.166], [4.326, 9.26, 6.295], [7.028, 4.199, 5.944], [9.435, 4.832, 9.105], [8.904, 7.856, 12.15], [3.38, 8.829, 8.66], [7.637, 2.713, 6.152], [5.627, 8.228, 9.633], [6.048, 1.519, 12.41], [1.472, 2.885, 6.212], [2.191, 4.047, 12.951], [7.252, 9.783, 11.543], [5.872, 10.448, 12.041], [0.607, 7.782, 6.346], [2.854, 2.896, 12.026], [0.201, 0.11, 6.467], [8.764, 9.269, 11.337], [4.411, 3.463, 11.906], [0.294, 1.683, 9.837], [7.034, 3.991, 12.147], [5.453, 9.721, 13.395], [1.792, 2.91, 7.804], [9.182, 0.542, 6.155], [5.054, 6.952, 10.458], [7.662, 2.286, 9.522], [9.522, 5.233, 7.565], [6.146, 2.607, 10.018], [2.464, 2.896, 10.44], [10.381, 8.952, 8.901], [7.81, 1.194, 6.652], [5.103, 0.162, 6.688], [3.623, 8.076, 7.234], [0.395, 4.302, 9.566], [8.388, 1.626, 10.784], [5.194, 0.178, 8.296], [0.514, 9.245, 5.631], [6.644, 5.122, 7.239], [0.252, 3.848, 5.739], [9.777, 5.136, 5.978], [4.789, 9.018, 14.704], [1.408, 6.872, 12.32], [8.309, 4.967, 5.256], [0.387, 4.292, 20.094], [5.274, 8.726, 21.933], [5.276, 6.007, 21.749], [1.778, 7.262, 23.331], [1.777, 6.008, 21.749], [3.44, 2.372, 20.105], [8.761, 7.367, 19.778], [5.272, 2.006, 23.322], [6.733, 7.26, 20.111], [3.523, 0.713, 23.687], [3.486, 9.818, 20.1], [7.024, 9.844, 22.219], [0.025, 4.599, 22.237], [1.772, 3.481, 21.94], [1.454, 2.277, 20.056], [7.021, 3.153, 23.756], [8.771, 2.006, 23.325], [8.774, 3.484, 21.944], [10.426, 9.875, 20.042], [8.713, 0.426, 19.346], [8.855, 2.77, 14.825], [7.024, 8.408, 23.753], [1.768, 0.758, 21.736], [8.778, 6.012, 21.755], [8.771, 0.759, 21.736], [1.776, 8.728, 21.933], [0.692, 5.026, 15.178], [0.022, 3.153, 23.758], [5.273, 0.755, 21.735], [5.667, 6.675, 17.866], [3.524, 4.596, 22.229], [1.848, 5.869, 19.492], [7.297, 5.703, 15.797], [5.495, 5.588, 19.599], [3.526, 8.41, 23.752], [8.141, 2.24, 16.626], [7.359, 4.218, 14.314], [1.778, 9.012, 19.335], [5.954, 8.763, 15.846], [3.104, 7.458, 19.159], [5.275, 7.26, 23.332], [0.462, 7.38, 19.593], [8.964, 0.47, 17.28], [7.021, 10.018, 20.055], [7.021, 0.712, 23.692], [3.528, 5.965, 23.704], [9.884, 2.015, 19.802], [4.052, 7.695, 14.228], [8.333, 8.44, 18.144], [3.525, 9.844, 22.215], [5.156, 3.924, 18.358], [4.429, 1.079, 17.714], [7.025, 5.965, 23.709], [2.611, 1.518, 12.872], [8.775, 8.731, 21.941], [8.838, 5.747, 18.84], [8.864, 3.795, 19.359], [5.275, 3.48, 21.938], [0.032, 5.965, 23.712], [1.771, 2.006, 23.324], [9.226, 3.539, 17.476], [5.14, 2.143, 19.177], [2.621, 1.058, 16.717], [10.402, 2.402, 12.344], [0.026, 9.846, 22.217], [0.02, 0.711, 23.692], [8.777, 7.263, 23.337], [7.415, 7.54, 16.527], [7.024, 4.598, 22.234], [3.578, 5.031, 20.169], [3.522, 3.154, 23.753], [0.029, 8.409, 23.751], [6.5, 3.097, 15.934], [2.104, 10.193, 13.658], [1.76, 5.054, 17.717], [5.219, 4.928, 16.372], [3.244, 5.407, 15.566], [3.596, 10.154, 15.139], [0.88, 8.801, 14.402], [5.318, 8.749, 19.333], [8.71, 5.492, 13.394], [7.86, 6.073, 11.717], [9.048, 7.957, 15.494], [2.257, 3.017, 16.035], [3.683, 5.763, 13.345], [5.462, 4.81, 14.156], [1.108, 0.795, 15.177], [0.608, 2.906, 14.237], [7.01, 4.402, 20.174], [10.392, 6.895, 13.92], [1.706, 9.618, 17.449], [7.374, 2.037, 18.83], [10.377, 9.573, 16.189]]}, "structure_after_r2SCAN": {"cell_angstrom": [10.5, 10.5, 29.0], "elements": "Si O O Si O O O O O O O O O O Si O O O O Si O Si O Si O O O Si O O Si O Si Si O O O O O Si O O Si Si Si Si Si O O O O O O Si Si O O O Si Si Si Si O O O O O O Si Si O O O O O Hf O O Hf Hf O O O Hf Hf O Hf O Hf O O Hf O O O O O O O O O O Hf Hf O Hf O Hf Hf Hf O O Hf O O O O O O O O Hf O O O O O O Hf O O Hf O Hf Hf O Hf O Hf Hf Hf O O O O Sn O Dy O O O Dy O Sn O O Dy O O Dy O Dy O O Dy", "tags": "011000001100101101111111010100100110011011101011111001101100001100000110122221121212221222111222221221211121111121112211121121211222111122212122111111111111111111111", "positions_angstrom": [[5.218, 5.362, 8.007], [2.358, 9.476, 11.883], [8.319, 3.734, 9.166], [4.324, 3.213, 6.118], [1.137, 1.319, 5.934], [6.629, 0.207, 6.136], [0.399, 10.289, 8.088], [4.559, 6.758, 7.448], [8.902, 6.114, 9.972], [1.461, 1.732, 18.189], [2.836, 3.386, 5.476], [2.194, 7.564, 6.664], [0.976, 8.318, 9.968], [7.838, 1.337, 8.254], [1.214, 2.967, 9.34], [3.468, 7.22, 10.952], [4.456, 1.588, 6.247], [8.975, 9.185, 9.667], [5.961, 6.855, 11.75], [9.9, 1.5, 11.122], [5.263, 5.618, 9.603], [4.695, 9.595, 9.385], [4.735, 10.322, 10.84], [5.831, 3.045, 11.451], [0.028, 6.51, 5.515], [9.882, 10.452, 11.71], [10.154, 7.907, 7.669], [1.958, 8.048, 11.257], [5.563, 3.87, 5.242], [4.366, 4.037, 7.54], [1.732, 4.944, 16.097], [4.326, 9.26, 6.295], [7.028, 4.199, 5.944], [9.433, 4.87, 9.097], [8.867, 7.99, 12.069], [3.38, 8.829, 8.66], [7.637, 2.713, 6.152], [5.623, 8.26, 9.591], [6.0, 1.671, 12.308], [1.472, 2.885, 6.212], [2.137, 4.195, 12.859], [7.213, 9.907, 11.532], [5.834, 10.577, 12.049], [0.607, 7.782, 6.346], [2.828, 3.028, 11.967], [0.201, 0.11, 6.467], [8.711, 9.395, 11.263], [4.356, 3.587, 11.747], [0.204, 1.746, 9.722], [6.932, 4.163, 11.954], [5.489, 9.96, 13.491], [1.792, 2.91, 7.804], [9.182, 0.542, 6.155], [5.023, 7.013, 10.438], [7.636, 2.338, 9.477], [9.522, 5.233, 7.565], [6.1, 2.664, 9.889], [2.405, 2.916, 10.401], [10.381, 8.952, 8.901], [7.81, 1.194, 6.652], [5.103, 0.162, 6.688], [3.623, 8.076, 7.234], [0.389, 4.357, 9.57], [8.338, 1.726, 10.78], [5.194, 0.178, 8.296], [0.514, 9.245, 5.631], [6.644, 5.122, 7.239], [0.252, 3.848, 5.739], [9.777, 5.136, 5.978], [4.699, 9.314, 14.774], [1.385, 7.046, 12.383], [8.309, 4.967, 5.256], [-0.099, 5.286, 19.748], [4.952, 9.559, 21.523], [4.953, 6.84, 21.338], [1.455, 8.095, 22.92], [1.454, 6.841, 21.338], [3.21, 3.007, 19.786], [8.431, 8.129, 19.402], [4.95, 2.839, 22.912], [6.361, 8.116, 19.483], [3.2, 1.546, 23.276], [3.242, 10.504, 19.714], [6.701, 10.677, 21.809], [-0.298, 5.432, 21.826], [1.449, 4.314, 21.53], [1.266, 3.125, 19.542], [6.699, 3.987, 23.346], [8.449, 2.839, 22.914], [8.452, 4.318, 21.533], [10.127, 10.631, 19.72], [8.458, 1.148, 19.018], [8.715, 3.181, 14.562], [6.701, 9.241, 23.342], [1.445, 1.591, 21.325], [8.456, 6.846, 21.344], [8.449, 1.592, 21.325], [1.454, 9.561, 21.522], [0.516, 5.324, 15.08], [-0.3, 3.986, 23.348], [4.95, 1.588, 21.324], [5.337, 6.96, 17.43], [3.202, 5.429, 21.819], [1.524, 6.658, 19.13], [7.015, 6.06, 15.481], [5.132, 6.2, 19.216], [3.203, 9.243, 23.341], [8.047, 2.86, 16.394], [7.108, 4.513, 14.051], [1.468, 9.818, 19.025], [5.7, 9.221, 16.106], [2.756, 8.184, 18.704], [4.953, 8.093, 22.921], [0.117, 8.142, 19.203], [8.925, 1.181, 17.02], [6.532, 10.996, 19.563], [6.699, 1.545, 23.281], [3.205, 6.798, 23.293], [9.72, 2.818, 19.414], [4.07, 7.938, 14.286], [8.254, 9.361, 17.895], [3.203, 10.678, 21.805], [4.969, 4.322, 18.25], [4.274, 1.33, 17.589], [6.703, 6.798, 23.299], [2.699, 1.64, 12.799], [8.453, 9.564, 21.531], [8.293, 6.682, 18.101], [8.588, 4.554, 18.966], [4.952, 4.314, 21.527], [-0.29, 6.799, 23.302], [1.449, 2.839, 22.913], [9.043, 4.336, 17.114], [4.941, 2.479, 19.079], [2.431, 1.344, 16.501], [10.465, 2.45, 12.229], [-0.296, 10.68, 21.807], [-0.303, 1.545, 23.282], [8.455, 8.096, 22.927], [7.294, 7.688, 16.54], [6.702, 5.432, 21.824], [3.202, 5.726, 19.781], [3.2, 3.987, 23.342], [-0.293, 9.242, 23.34], [6.313, 3.403, 15.663], [1.951, 10.436, 13.555], [1.488, 5.208, 17.682], [5.009, 5.159, 16.158], [3.006, 5.736, 15.523], [3.433, 10.418, 15.063], [0.613, 9.145, 14.263], [4.972, 9.549, 18.503], [8.634, 5.667, 13.246], [7.834, 6.249, 11.566], [8.856, 8.192, 15.423], [2.069, 3.32, 15.942], [3.432, 6.08, 13.307], [5.184, 5.009, 13.944], [0.939, 1.157, 14.968], [0.446, 3.228, 14.087], [6.83, 5.306, 19.795], [10.211, 7.159, 13.889], [1.423, 10.027, 17.066], [7.287, 2.838, 18.515], [10.005, 9.98, 16.002]]}, "notes_on_the_results": {"known_limit": "Where our DFT code holds a lanthanide's 4f shell in the core, it uses pslibrary's PAW files with an added f projector. That projector was set by agreement with VASP, so a repeat in VASP isn't wholly independent. "}, "run_times": ["melt and quench of 2 cells with the learned potential PET-MAD, 64 runs (165 atoms): 2,145 to 5,283 s each on 4 vCPUs (AMD EPYC, Intel Xeon).", "r²SCAN relaxation in our DFT code, 126 runs (165 atoms): 118 to 1,327 s each on 16 vCPUs (AMD EPYC, Intel Xeon).", "HSE06 single point in our DFT code, 4 runs (165 atoms): 868 to 1,175 s each on 16 vCPUs (AMD EPYC, Intel Xeon)."]}